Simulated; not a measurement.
{"formula": "BaCa5As4", "space_group": "C2/m", "property": "band gap", "method": {"name": "HSE06, without phonons or spin–orbit coupling, but for the values that name the coupling", "program": "dft", "known_error": "In our tests on 150 semiconductors to which it gave 1 to 4 eV, HSE06 missed the measured gap by 0.3 eV on average, and was up to about 1 eV too narrow in ionic ones."}, "notes": ["Coordinates of k are in the reciprocal axes of the conventional cell."], "values": {"band_gap_eV": 1.31, "gap_type": "indirect", "valence_top_at": "zone-boundary point k = (1, 0, 0)", "conduction_bottom_at": "Γ", "least_direct_gap_eV": 1.36, "least_direct_gap_at": "Γ", "band_gap_with_spin_orbit_eV": 1.29}, "structure": {"cell": {"a": 17.552, "b": 4.68, "c": 7.497, "beta": 95.04}, "sites": [["Ba", "2a", 0, 0, 0], ["Ca", "2c", 0, 0, 0.5], ["Ca", "4i", 0.3252, 0, 0.0096], ["Ca", "4i", 0.336, 0, 0.5205], ["As", "4i", 0.1915, 0, 0.2427], ["As", "4i", 0.4529, 0, 0.2686]], "relaxed_in": "r²SCAN+rVV10", "starting_structure": "a calculated one from the Alexandria database"}, "ground_state": {"method": "r²SCAN+rVV10", "program": "dft", "energy_above_hull_meV_per_atom": 107, "band_gap_eV": 1.04, "magnetic_order": "none"}, "notes_on_the_results": {"notes": ["The gap with spin–orbit coupling is HSE06's, less the 0.02 eV that the coupling takes from the gap in r²SCAN on this structure."]}, "run_times": {"this_property": ["HSE06 single point with band energies (10 atoms, 48 k-points, bands at 2 k-points): 28 s on 16 vCPUs (AMD EPYC).", "r²SCAN single point, 2 runs (10 atoms): 11 s (36 k-points) and 24 s (150 k-points) on 4 vCPUs (AMD EPYC).", "r²SCAN single point with band energies (10 atoms, 36 k-points, bands at 87 k-points): 12 s on 16 vCPUs (AMD EPYC).", "r²SCAN single point with band energies (10 atoms, 36 k-points, bands at 18 k-points): 13 s on 4 vCPUs (AMD EPYC).", "r²SCAN+SOC single point with band energies (10 atoms, 36 k-points, with a search for the band edges over many further k-points): 21 s on 16 vCPUs (AMD EPYC).", "Together these used 19 vCPU-minutes.", "Of these, the runs added for a study of the band edges with spin–orbit coupling (methods run: r²SCAN, r²SCAN+SOC) used 12 vCPU-minutes.", "A calculation may also rest on runs that weren't added for it."]}}